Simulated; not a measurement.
{"formula": "ZnCN3H6I3", "space_group": "P1", "property": "Bader charges", "method": {"name": "r²SCAN+rVV10, with Bader's analysis of the density", "program": "our DFT code", "known_error": "In our tests on over 100 crystals, our DFT code's and VASP's mean charges of an element differed by 0.01 e in the median, and by about 0.3 e at most, in perchlorates, where our DFT code's match a calculation with all the electrons."}, "notes": ["Sites are numbered by element in the order of the structure's list, and are given only where an element's atoms differ by 0.05 e or more.", "A Bader charge is not an oxidation state: in a salt it's usually smaller, and in an alloy it also counts how the atoms share the space.", "Our own script averages the atoms' charges, and gives any maximum of the density on a bond between two like atoms of a non-metal or metalloid to those atoms.", "The values leave out spin–orbit coupling.", "The remaining notes are on the crystal's structure and ground state.", "The gap in r²SCAN+rVV10 is typically 20 to 30% too narrow, by our tests.", "With spin–orbit coupling a gap in r²SCAN+rVV10 is usually too narrow, so it needn't be nearer the real one than the gap without."], "caution": "The crystal's structure or ground state is in some doubt; see the notes after the results.", "values": {"mean_charges_e": {"Zn": 0.81, "C": 1.88, "N": -1.31, "H": 0.47, "I": -0.53}, "charges_of_unlike_sites_e": {"I1": -0.55, "I2": -0.55, "I3": -0.47}, "mean_basin_volumes_Å3": {"Zn": 15.5, "C": 4.6, "N": 18.0, "H": 3.5, "I": 50.5}}, "structure": {"cell": {"a": 4.183, "b": 7.843, "c": 7.665, "alpha": 81.76, "beta": 93.23, "gamma": 89.77}, "sites": [["Zn", "1a", 0, 0, 0], ["C", "1a", 0.4574, 0.5697, 0.5632], ["N", "1a", 0.3345, 0.5212, 0.7185], ["N", "1a", 0.5244, 0.7341, 0.5116], ["N", "1a", 0.5162, 0.4526, 0.4596], ["H", "1a", 0.4444, 0.8281, 0.5763], ["H", "1a", 0.3097, 0.6036, 0.8069], ["H", "1a", 0.2702, 0.3973, 0.7525], ["H", "1a", 0.6155, 0.7695, 0.3927], ["H", "1a", 0.589, 0.4894, 0.3367], ["H", "1a", 0.4929, 0.3259, 0.5034], ["I", "1a", 0.0223, 0.0804, 0.6635], ["I", "1a", -0.0317, 0.6732, 0.0913], ["I", "1a", 0.5146, 0.1459, 0.1402]], "relaxed_in": "r²SCAN+rVV10", "starting_structure": "a calculated one from the Alexandria database"}, "ground_state": {"method": "r²SCAN+rVV10", "program": "our DFT code", "energy_above_hull_meV_per_atom": 18, "magnetic_order": "none"}, "notes_on_the_results": {"notes": ["The remaining notes are on the crystal's structure and ground state.", "The crystal's relaxation moved far from the starting structure."]}, "run_times": {"this_property": ["Our DFT code, r²SCAN+rVV10 single point with Bader charges (14 atoms, 150 k-points): 22 s on 16 vCPUs (AMD EPYC)."]}}